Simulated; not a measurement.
{"formula": "Ta5VSn2", "space_group": "P-4m2", "property": "magnetocrystalline anisotropy and orbital moments", "method": {"name": "r²SCAN with spin–orbit coupling, in the projected form, by second variation, summed by tetrahedra", "program": "dft", "known_error": "On 20 ferromagnetic metals in our tests, given their measured structures and orders, it had the measured easy direction for 16 and the anisotropy constant within a factor of two for 10, but another order can reverse its sign. r²SCAN has no unique form for spins that can tilt. On 60 random magnets with small cells, in the DFT code but with smearing, older PAW data and coarser k-meshes, the spin–orbit part in its multicollinear form, which we trust less, differed from the projected form's by a median of 21%, and had the other sign for 6. In the projected form, second variation came within 10% of self-consistent runs for 56 of the 58 of those that had both."}, "notes": ["In the calculated order, spins are parallel out to 5.24 Å, and opposed in all of the V–V pairs at 5.26 Å and in 2/3 at 7.43 Å. The real crystal's pattern can be another.", "With so heavy an element, second variation can be a third off a self-consistent result.", "The anisotropy is for 0 K, and includes the dipolar energy. We haven't tested the orbital moments against measurements.", "An element's sites are numbered as they come in the structure.", "The remaining notes are on the crystal's structure and ground state.", "r²SCAN puts grey tin, the reference for Sn, about 0.1 eV per atom too far below white tin, the metal (against the real difference in Mehl et al., arXiv:2010.07168). So a metal's formation energy can be about 0.1 eV too high for each Sn atom, as our fit to measured intermetallics also finds, with a wide scatter. That changes its energy above the hull only where elemental Sn is a competing phase.", "r²SCAN can give a metal moments that are too large, or that the real one lacks, and can choose the wrong order."], "values": {"anisotropy_constant_MJ_per_m3": -1.85, "anisotropy_energy_meV_per_magnetic_atom": -1.7, "easy_plane_at_right_angles_to": "c", "direction_is_clear_of_the_k_point_error": true, "orbital_moments_μB": {"spins along c": {"Ta1": -0.015, "V": -0.107}, "spins along a": {"Ta1": -0.032, "V": -0.14}}}, "structure": {"cell": {"a": 5.26, "c": 5.24}, "sites": [["Ta", "1a", 0, 0, 0], ["Ta", "4k", 0.2501, 0.5, 0.2414], ["V", "1d", 0, 0, 0.5], ["Sn", "2g", 0, 0.5, 0.7409]], "relaxed_in": "r²SCAN", "starting_structure": "a calculated one from the Open Quantum Materials Database"}, "ground_state": {"method": "r²SCAN", "program": "dft", "energy_above_hull_meV_per_atom": 28, "magnetic_order": "antiferromagnetic"}, "notes_on_the_results": {"notes": ["Spin–orbit coupling is added to the collinear state by second variation. In r²SCAN the spin moments within atomic spheres are Ta1 ±0.12, V ±1.35 μB.", "The spins lie in the plane at right angles to c. Along c they cost 1.68 meV per magnetic atom more, so K = −1.85 MJ/m³, to within about 0.14 from the k-points and how they are summed.", "In meV per magnetic atom, the energy along a less that along c is made of −1.43 from spin–orbit coupling in second variation with smearing, −0.25 from removing the smearing and +0.00 from the dipolar fields between the atoms (without a sample's shape). Half the change in each element's spin–orbit energy is Ta −1.42, V −0.07, Sn −0.11. That splits what two elements cause together equally between them, and would add up to the first part if second order were exact.", "Orbital moments are means over a site's atoms, projected on orthogonalised (Löwdin) atomic orbitals, in second variation, and positive where parallel to the atom's spin.", "The dipolar part is summed over the spin density of the run without spin–orbit coupling. It leaves out each atom's field on itself, taking an atom to be all the points that lie nearest to it.", "In its projected form, r²SCAN sees the spin density only along the direction that is being tested, so a tilt of the spins away from that direction has no exchange field.", "The finest k-mesh has 4,725 points. The directions' energies are summed on it by tetrahedra, which have no smearing but converge more slowly with the k-mesh. The density, the spin and orbital moments and the elements' shares have a Gaussian smearing of 0.1 eV. The PAW data and the cutoff, of 429 eV, are the defaults of the DFT code."]}, "run_times": {"this_property": ["r²SCAN single point (16 atoms, 175 k-points, spin-polarised): 70 s on 8 vCPUs (Intel Xeon).", "NumPy and SciPy, dipolar sum over the spin density: 11 s on 8 vCPUs (Intel Xeon).", "r²SCAN single point with force-theorem magnetic anisotropy, continued from the converged state, 2 runs (16 atoms, 175 k-points, spin-polarised): 19 min (1,400-point k-mesh for the non-self-consistent bands) and 42 min (4,725-point k-mesh for the non-self-consistent bands) on 8 vCPUs (Intel Xeon).", "Together these used 8.3 vCPU-hours."]}}